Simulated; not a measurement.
{"formula": "Ba2AuSn3", "space_group": "Fmmm", "property": "electric field gradients and quadrupole couplings", "method": {"name": "r²SCAN", "program": "dft", "known_error": "These runs use's own PAW data, which differ from the ground state's."}, "notes": ["The gradients are for atoms at rest. Vzz is the tensor's principal value of largest size. A coupling is the size of eQVzz/h, for the isotope's tabulated quadrupole moment Q (Stone, IAEA, INDC(NDS)-0833, 2021). A site's number counts its element's sites in the structure's order.", "Spin–orbit coupling is left out, which can move the gradients at and beside Au and Sn. In our tests it moved some heavy elements' by next to nothing, and Bi's in Bi₂Se₃ by over half.", "At Ba1, Ba2, Sn1 and Sn2, a coarser mesh of k-points may change the gradient by up to a quarter, or by 0.04 × 10²¹ V/m² where it is small."], "caution": "Some of these results are doubtful; see the notes after them.", "structure": {"cell": {"a": 9.613, "b": 10.168, "c": 16.61}, "sites": [["Ba", "8f", 0.25, 0.25, 0.25], ["Ba", "8h", 0, 0.2465, 0], ["Au", "8i", 0, 0, 0.3333], ["Sn", "8i", 0, 0, 0.171], ["Sn", "16n", 0.2424, 0, 0.4146]], "relaxed_in": "r²SCAN", "starting_structure": "a calculated one from the Open Quantum Materials Database"}, "values": {"sites": {"Ba1": {"Vzz_1e21_V_per_m2": 0.49, "asymmetry": 0.33, "isotope": "137Ba", "quadrupole_coupling_size_MHz": 2.79, "highest_NQR_line_MHz": 1.42}, "Ba2": {"Vzz_1e21_V_per_m2": -1.41, "asymmetry": 0.6, "isotope": "137Ba", "quadrupole_coupling_size_MHz": 8.06, "highest_NQR_line_MHz": 4.27}, "Au": {"Vzz_1e21_V_per_m2": 25.0, "asymmetry": 0.02, "Vzz_axis": "along b", "isotope": "197Au", "quadrupole_coupling_size_MHz": 331, "highest_NQR_line_MHz": 166}, "Sn1": {"Vzz_1e21_V_per_m2": -14.5, "asymmetry": 0.83}, "Sn2": {"Vzz_1e21_V_per_m2": 11.7, "asymmetry": 0.92}}}, "ground_state": {"method": "r²SCAN", "program": "dft", "energy_above_hull_meV_per_atom": 0, "magnetic_order": "none"}, "notes_on_the_results": {"notes": ["By Löwdin's projections in the DFT code, Au's d orbitals hold 9.68 electrons, and dxy + dx²−y² − (dxz + dyz)/2 − dz² is −0.06, with z along the axis of Vzz. These counts move charge from anions to cations, so they compare only between sites with like neighbours, and to about 0.03 electron. A positive imbalance makes Vzz more positive, but uneven p orbitals, which aren't counted, often outweigh it.", "The gradient at Au is less sure than the known error says. Those of linear gold(I) were 11 to 38% too small, and those of square-planar gold(III) up to 1.9 mm/s off, most of all where the measured one is near zero.", "Where the asymmetry is near 1, Vzz's sign and axis say little."]}, "run_times": {"this_property": ["r²SCAN single point with electric field gradients (12 atoms, 512 k-points): 81 s on 4 vCPUs (Intel Xeon).", "r²SCAN single point with electric field gradients on a coarser k-mesh as a check (12 atoms, 200 k-points): 41 s on 4 vCPUs (Intel Xeon).", "r²SCAN single point (12 atoms, 200 k-points): 41 s on 4 vCPUs (AMD EPYC).", "Together these used 11 vCPU-minutes."]}}